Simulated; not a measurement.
{"material": "amorphous SiO₂/largely crystalline HfO₂ with an oxide layer of 50% Ga and 50% Sr", "family": "dipole layers between amorphous silica and largely crystalline hafnia", "design": {"dopant": "Sr", "codopant": "Ga", "share": 50}, "added_cations_1e14_per_cm2": {"Ga": 3.63, "Sr": 3.63}, "method": "Learned potentials made this structure. NEP89 quenched the two films, and PET-MAD relaxed them, and then, with every mass set to 25 u, melted the middle of the stack at 5000 K, held it at 3200 K for 4.5 ps, cooled it to 1400 K in 9 ps and then to 100 K, and relaxed it. r²SCAN at 500 eV (PAW, Γ point, dipole correction) then relaxed it for up to 12 steps, towards 0.12 eV/Å. Atoms tagged 0 stayed where the potentials put them, and those tagged 2 moved as one body. The undoped stacks' and crystalline oxides' values were calculated beforehand in the DFT code, with the same PAW files. A threshold shift is the vacuum step of a blank, which is the same stack with a layer of HfO₂, less this stack's.", "check_against_measurements": "This method missed its check: for six elements, differences between mean shifts were 0.32 V off, where 0.25 was allowed and predicting no change gives 0.44. That supports a large change's direction, and not its size. The other quantities are unchecked. No measured shift was compared for Ga. Measured with Sr alone, in other stacks: the most negative of five caps of unknown dose (Kirsch et al., Applied Physics Letters, 2008), whose shifts were 0.25 to 0.6 V in size (Sivasubramani et al., VLSI Symposium 2007).", "limits": "There is no silicon channel, gate metal or fixed charge, and the layer was put at the interface by hand. The potentials have no explicit long-range electrostatics. PET-MAD's energies favour large dipoles more than r²SCAN's do, so it probably exaggerates differences between layers. The slab's free faces can set its gap. The melt's height is fixed by an assumed volume for each oxide, which the added thickness mostly repeats.", "note": "This is one small glass. Its step scatters from glass to glass by 0.6 to 1.2 V, depending on the layer, so only the mean of many is a prediction. A state's shares are as the DFT code divides it among the atoms, and another division would give other shares.", "zero_of_the_shifts": "The blank only adds HfO₂ to HfO₂, which should shift nothing, yet its vacuum step lies 0.26 ± 0.05 V from that of the stack with no layer, for an unknown cause. So the zero of these shifts is unsure by about that much, and those from the blank were mostly more negative than the measured ones.", "threshold_shift_of_all_cells_V": {"mean": -0.615, "standard_error": 0.08, "cells": 128, "mean_from_the_stack_with_no_layer": -0.35}, "r2SCAN": {"vacuum_step_hafnia_less_silica_eV": -1.8, "slab_gap_eV": 3.768, "highest_filled_state_shares": {"O": 0.96, "Si": 0.01, "Hf": 0.01, "Ga": 0.02, "Sr": 0.0}, "lowest_empty_state_shares": {"O": 0.49, "Si": 0.01, "Hf": 0.43, "Ga": 0.04, "Sr": 0.03}, "threshold_shift_V": 0.173, "largest_force_left_eV_per_angstrom": 0.094, "dopants": {"Ga": {"effective_coordination_number": 4.21, "oxygen_bond_angstrom": 1.887, "share_of_its_oxygens_on_Si": 0.38, "share_of_its_oxygens_on_Hf": 0.54}, "Sr": {"effective_coordination_number": 5.32, "oxygen_bond_angstrom": 2.59, "share_of_its_oxygens_on_Si": 0.47, "share_of_its_oxygens_on_Hf": 0.47}}, "Si_O_Si_bridges": 45, "oxygens_on_one_Si": 7, "O_O_bonds": 0}, "structure_from_the_learned_potentials": {"cell_angstrom": [10.5, 10.5, 29.0], "elements": "O O O Si O Si Si Si O O O O O O Si O Si Si O O O O O O Si O Si O O Si Si Si O Si O O O Si Si O O O O O O O O Si O O O Si O Si O O O O O O Si O Si O Si O Si O Si O Si O O O O O O O Hf O O O O O O Hf Hf Hf O Hf O Hf O O Hf O O O O O O O O O O Hf O O Hf O O O O Hf O Hf Hf O O O O Hf O Hf O O Hf O O O Hf Hf O O Hf Hf Hf Hf O Hf Hf O O Hf O Ga O Sr Ga Sr Sr O Ga O O O O Sr O O Ga O", "tags": "101000111111111001111000110001010101111100111011101011100000001001110000112112112122122211111222121211211222112211112222212112211111212222212221111111111111111111", "positions_angstrom": [[4.606, 8.511, 11.203], [4.009, 0.845, 5.947], [1.549, 0.736, 11.91], [4.506, 9.771, 6.062], [3.148, 3.468, 6.415], [2.521, 4.906, 7.011], [3.57, 4.929, 9.986], [9.238, 2.92, 9.457], [3.99, 10.156, 12.804], [4.26, 7.677, 16.199], [9.216, 2.677, 13.367], [9.428, 8.612, 12.517], [2.182, 4.993, 10.85], [6.765, 9.659, 12.213], [6.158, 3.147, 13.492], [4.399, 2.02, 8.307], [7.486, 9.611, 6.254], [4.164, 2.153, 9.911], [4.699, 2.831, 14.07], [4.741, 1.083, 10.955], [8.896, 0.564, 11.824], [7.993, 0.663, 6.112], [10.472, 0.589, 6.497], [8.596, 8.468, 5.839], [5.241, 10.029, 11.353], [6.721, 6.848, 11.507], [9.773, 7.464, 6.395], [3.448, 8.718, 5.351], [9.188, 4.302, 8.525], [2.344, 10.204, 12.938], [3.411, 1.947, 7.01], [6.748, 6.107, 12.981], [0.634, 7.739, 5.506], [1.353, 2.177, 11.157], [2.069, 1.305, 7.668], [1.537, 8.725, 12.801], [0.523, 6.27, 12.401], [8.33, 9.548, 11.608], [1.602, 4.976, 12.389], [8.26, 2.946, 10.75], [2.666, 6.396, 6.303], [0.243, 10.16, 8.892], [8.678, 9.024, 10.094], [2.571, 2.237, 10.136], [1.279, 3.298, 12.379], [9.349, 5.873, 6.322], [6.034, 9.944, 9.872], [0.367, 7.851, 12.025], [0.507, 8.001, 10.427], [8.902, 1.745, 8.391], [4.574, 3.676, 10.266], [9.834, 4.478, 7.036], [4.346, 6.077, 10.743], [8.353, 2.076, 12.144], [0.132, 2.496, 10.162], [1.863, 9.152, 7.191], [10.144, 7.732, 7.972], [6.03, 9.548, 5.481], [9.42, 3.087, 6.231], [0.948, 4.583, 7.185], [9.185, 1.55, 6.79], [3.348, 5.159, 8.368], [5.404, 7.231, 10.619], [7.209, 9.273, 7.816], [2.166, 7.961, 6.077], [7.0, 3.115, 14.985], [10.091, 8.72, 9.295], [6.37, 4.53, 12.738], [1.078, 0.036, 7.553], [4.611, 9.432, 7.66], [5.838, 8.989, 8.614], [5.655, 7.423, 9.003], [8.489, 2.733, 17.96], [2.944, 4.377, 19.832], [1.567, 4.402, 23.596], [7.086, 7.061, 16.077], [8.6, 6.144, 18.05], [4.005, 0.893, 23.646], [9.61, 0.987, 18.061], [8.198, 6.15, 13.678], [1.602, 2.656, 21.64], [9.5, 1.335, 15.979], [1.566, 0.902, 23.593], [6.818, 7.897, 23.597], [0.416, 0.925, 19.926], [5.443, 4.396, 22.123], [0.195, 4.399, 22.121], [8.111, 6.146, 23.221], [0.454, 4.406, 19.929], [7.164, 2.692, 19.542], [8.225, 7.976, 19.675], [1.81, 6.121, 19.496], [5.718, 4.329, 20.015], [4.008, 4.395, 23.647], [5.443, 0.895, 22.124], [9.256, 0.898, 23.649], [4.793, 1.086, 16.171], [1.604, 9.647, 21.639], [8.465, 9.663, 17.816], [9.259, 4.397, 23.647], [3.22, 6.057, 18.001], [0.4, 7.879, 19.89], [9.574, 2.65, 21.831], [4.75, 4.597, 16.231], [0.526, 2.682, 17.947], [8.11, 9.645, 23.222], [9.58, 9.65, 21.833], [4.326, 2.645, 21.834], [7.077, 9.655, 19.452], [3.295, 2.742, 17.936], [6.853, 6.148, 21.638], [9.578, 6.148, 21.828], [5.458, 9.632, 18.05], [4.43, 4.434, 18.409], [5.724, 7.909, 19.994], [9.689, 4.406, 18.224], [8.108, 2.647, 23.224], [4.328, 9.644, 21.831], [6.854, 9.642, 21.64], [6.818, 4.399, 23.594], [1.568, 7.896, 23.59], [4.578, 1.051, 18.191], [1.604, 6.144, 21.635], [9.644, 7.928, 18.088], [0.603, 6.081, 17.913], [4.328, 6.145, 21.831], [0.192, 0.901, 22.124], [5.705, 0.982, 19.925], [2.908, 0.66, 19.265], [8.271, 4.41, 19.796], [1.575, 9.664, 19.53], [1.83, 2.634, 19.445], [9.26, 7.895, 23.643], [8.211, 0.889, 19.633], [0.195, 7.896, 22.119], [5.446, 7.894, 22.124], [2.859, 6.144, 23.219], [2.858, 2.647, 23.222], [4.008, 7.894, 23.647], [7.202, 6.18, 19.572], [2.859, 9.644, 23.221], [6.852, 2.646, 21.641], [6.815, 0.896, 23.594], [4.55, 7.753, 18.247], [0.515, 9.686, 17.816], [5.492, 6.28, 15.688], [5.539, 6.748, 13.878], [10.219, 9.811, 14.897], [8.639, 6.293, 15.468], [1.947, 6.476, 15.807], [5.345, 9.403, 14.796], [6.804, 1.942, 12.641], [5.409, 2.832, 15.949], [5.747, 6.104, 18.186], [9.939, 7.586, 15.985], [1.963, 0.199, 14.424], [9.407, 4.54, 15.976], [2.404, 2.626, 14.646], [2.908, 8.132, 19.337], [5.832, 2.762, 17.934], [8.888, 2.908, 15.19], [2.277, 5.064, 13.841]]}, "structure_after_r2SCAN": {"cell_angstrom": [10.5, 10.5, 29.0], "elements": "O O O Si O Si Si Si O O O O O O Si O Si Si O O O O O O Si O Si O O Si Si Si O Si O O O Si Si O O O O O O O O Si O O O Si O Si O O O O O O Si O Si O Si O Si O Si O Si O O O O O O O Hf O O O O O O Hf Hf Hf O Hf O Hf O O Hf O O O O O O O O O O Hf O O Hf O O O O Hf O Hf Hf O O O O Hf O Hf O O Hf O O O Hf Hf O O Hf Hf Hf Hf O Hf Hf O O Hf O Ga O Sr Ga Sr Sr O Ga O O O O Sr O O Ga O", "tags": "101000111111111001111000110001010101111100111011101011100000001001110000112112112122122211111222121211211222112211112222212112211111212222212221111111111111111111", "positions_angstrom": [[4.487, 8.549, 11.126], [4.009, 0.845, 5.947], [1.464, 0.747, 11.886], [4.506, 9.771, 6.062], [3.148, 3.468, 6.415], [2.521, 4.906, 7.011], [3.542, 4.95, 9.988], [9.181, 2.93, 9.436], [3.936, 10.189, 12.784], [4.042, 8.144, 15.75], [9.117, 2.889, 13.131], [9.352, 8.656, 12.467], [2.135, 5.071, 10.822], [6.681, 9.707, 12.204], [6.072, 3.36, 13.175], [4.399, 2.02, 8.307], [7.486, 9.611, 6.254], [4.089, 2.16, 9.895], [4.58, 3.244, 13.712], [4.653, 1.069, 10.917], [8.807, 0.586, 11.892], [7.993, 0.663, 6.112], [10.472, 0.589, 6.497], [8.596, 8.468, 5.839], [5.17, 10.038, 11.326], [6.74, 7.024, 11.356], [9.773, 7.464, 6.395], [3.448, 8.718, 5.351], [9.188, 4.302, 8.525], [2.304, 10.272, 12.943], [3.411, 1.947, 7.01], [6.708, 6.141, 12.733], [0.634, 7.739, 5.506], [1.297, 2.21, 11.158], [2.069, 1.305, 7.668], [1.451, 8.782, 12.857], [0.451, 6.333, 12.391], [8.238, 9.57, 11.565], [1.541, 5.032, 12.349], [8.076, 2.878, 10.605], [2.666, 6.396, 6.303], [0.243, 10.16, 8.892], [8.65, 9.078, 10.061], [2.487, 2.251, 10.1], [1.275, 3.347, 12.363], [9.349, 5.873, 6.322], [6.023, 9.947, 9.874], [0.297, 7.912, 12.017], [0.49, 8.049, 10.428], [8.902, 1.745, 8.391], [4.496, 3.669, 10.295], [9.834, 4.478, 7.036], [4.354, 6.07, 10.748], [8.227, 2.123, 12.038], [0.026, 2.544, 10.242], [1.863, 9.152, 7.191], [10.144, 7.732, 7.972], [6.03, 9.548, 5.481], [9.42, 3.087, 6.231], [0.948, 4.583, 7.185], [9.185, 1.55, 6.79], [3.348, 5.159, 8.368], [5.335, 7.279, 10.585], [7.209, 9.273, 7.816], [2.166, 7.961, 6.077], [6.864, 3.518, 14.695], [10.066, 8.737, 9.284], [6.533, 4.578, 12.264], [1.078, 0.036, 7.553], [4.611, 9.432, 7.66], [5.838, 8.989, 8.614], [5.655, 7.423, 9.003], [8.226, 3.246, 17.585], [2.658, 4.912, 19.411], [1.269, 4.95, 23.168], [6.8, 7.754, 15.547], [8.267, 6.676, 17.54], [3.708, 1.44, 23.218], [9.33, 1.486, 17.691], [8.092, 6.266, 13.522], [1.304, 3.203, 21.211], [9.303, 1.789, 15.668], [1.268, 1.45, 23.164], [6.521, 8.444, 23.169], [0.126, 1.469, 19.515], [5.146, 4.944, 21.695], [-0.102, 4.946, 21.693], [7.814, 6.693, 22.793], [0.176, 4.948, 19.52], [6.901, 3.223, 19.139], [7.935, 8.492, 19.25], [1.525, 6.667, 19.074], [5.445, 4.9, 19.59], [3.711, 4.942, 23.219], [5.145, 1.442, 21.696], [8.959, 1.445, 23.22], [4.515, 1.639, 15.803], [1.306, 10.194, 21.21], [8.133, 10.196, 17.4], [8.962, 4.944, 23.218], [2.948, 6.588, 17.59], [0.111, 8.423, 19.491], [9.277, 3.197, 21.403], [4.536, 5.063, 15.903], [0.264, 3.229, 17.538], [7.812, 10.192, 22.794], [9.282, 10.198, 21.405], [4.029, 3.192, 21.405], [6.778, 10.178, 19.026], [3.015, 3.266, 17.516], [6.556, 6.695, 21.209], [9.28, 6.695, 21.399], [5.177, 10.158, 17.579], [4.151, 4.962, 17.996], [5.418, 8.439, 19.55], [9.422, 4.934, 17.814], [7.811, 3.194, 22.795], [4.031, 10.191, 21.402], [6.557, 10.189, 21.212], [6.52, 4.946, 23.165], [1.27, 8.443, 23.162], [4.289, 1.573, 17.804], [1.307, 6.691, 21.206], [9.368, 8.468, 17.683], [0.304, 6.641, 17.526], [4.031, 6.692, 21.402], [-0.105, 1.448, 21.695], [5.407, 1.495, 19.52], [2.604, 1.195, 18.84], [7.99, 4.97, 19.369], [1.29, 10.196, 19.121], [1.545, 3.176, 19.028], [8.962, 8.443, 23.215], [7.909, 1.401, 19.249], [-0.102, 8.444, 21.69], [5.149, 8.442, 21.695], [2.562, 6.692, 22.791], [2.561, 3.194, 22.794], [3.711, 8.442, 23.219], [6.905, 6.708, 19.131], [2.562, 10.191, 22.793], [6.554, 3.193, 21.212], [6.518, 1.443, 23.165], [4.253, 8.271, 17.788], [0.193, 10.21, 17.438], [5.272, 6.731, 15.315], [5.361, 6.559, 13.518], [10.023, 10.322, 14.473], [8.382, 6.805, 15.236], [1.689, 6.981, 15.303], [5.455, 9.94, 14.775], [6.697, 1.978, 12.603], [5.245, 3.364, 15.595], [5.487, 6.645, 17.71], [9.671, 8.133, 15.625], [1.906, 0.345, 14.393], [9.232, 5.01, 15.678], [2.367, 2.81, 14.674], [2.608, 8.684, 18.871], [5.567, 3.263, 17.57], [8.751, 3.386, 14.883], [2.178, 5.174, 13.808]]}, "run_times": ["melt and quench of 2 cells with the learned potential PET-MAD, 64 runs (162 atoms): 2,303 to 5,479 s each on 4 vCPUs (AMD EPYC, Intel Xeon).", "r²SCAN relaxation, 128 runs (162 atoms): 106 to 926 s each on 16 vCPUs (AMD EPYC, Intel Xeon).", "HSE06 single point, 4 runs (162 atoms): 407 to 569 s each on 16 vCPUs (AMD EPYC)."]}